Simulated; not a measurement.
{"formula": "Na2ThTeO6", "space_group": "R-3", "property": "effective masses", "method": {"name": "r²SCAN without spin–orbit coupling or phonons, as the bare bands' conductivity masses, averaged over each edge's carriers at 300 K", "program": "The DFT code and BoltzTraP2 26.3.1", "known_error": "We have no test on the bands of thorium, whose masses depend strongly on the functional."}, "notes": ["A carrier's mass is the harmonic mean over directions.", "The distance to the next band is the least at one k-point, among the states within 0.1 eV of the edge.", "In reality an actinide's 5f bands are much changed by spin–orbit coupling and by correlation, which are left out, so the figures for any edge that is made of them are only a rough guide.", "Coordinates of k are in the reciprocal axes of the conventional cell.", "The remaining notes are on the crystal's structure and ground state.", "The gap in r²SCAN is typically 20 to 30% too narrow, by our tests."], "structure": {"cell": {"a": 5.78, "c": 14.166}, "sites": [["Na", "6c", 0, 0, 0.2641], ["Th", "3a", 0, 0, 0], ["Te", "3b", 0, 0, 0.5], ["O", "18f", 0.0373, 0.4276, 0.2456]], "relaxed_in": "r²SCAN", "starting_structure": "a calculated one from the Alexandria database"}, "values": {"electron_mass_mₑ": 0.91, "electron_masses_by_direction_mₑ": {"in the ab plane": 0.96, "along c": 0.83}, "electron_density_of_states_mass_mₑ": 1.9, "effective_density_of_conduction_states_at_300_K_per_cm3": 6.5e+19, "conduction_bottom_at": "zone-boundary point k = (0, 0.5, 1)", "distance_to_the_next_conduction_band_eV": 1.58, "hole_mass_mₑ": 1.8, "hole_masses_by_direction_mₑ": {"in the ab plane": 1.9, "along c": 1.6}, "hole_density_of_states_mass_mₑ": 4.4, "effective_density_of_valence_states_at_300_K_per_cm3": 2.3e+20, "valence_top_at": "zone-boundary point k = (0.5, 0, 0.5)", "distance_to_the_next_valence_band_eV": 0.11}, "ground_state": {"method": "r²SCAN", "program": "dft", "energy_above_hull_meV_per_atom": 40, "magnetic_order": "none"}, "run_times": {"this_property": ["r²SCAN single point with band energies (10 atoms, 4×4×4 k-mesh, bands at 60 k-points): 15 s on 4 vCPUs (Intel Xeon).", "r²SCAN single point with band energies, 4 runs (10 atoms, 4×4×4 k-mesh): from 8 s (bands at 281 k-points) to 13 s (bands at 320 k-points) on 16 vCPUs (Intel Xeon), summing to 43 s.", "BoltzTraP2, band interpolation and Boltzmann transport (10 atoms, 4 bands, 567 irreducible k-points): 10 s on 4 vCPUs (AMD EPYC).", "Together these used 13 vCPU-minutes."]}}